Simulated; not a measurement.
{"material": "amorphous Co₅₀Fe₂₁Ta₁₇Nb₁₂", "nominal_atomic_percent": {"Co": 50.0, "Fe": 21.0, "Nb": 12.0, "Ta": 17.0}, "how_its_cells_were_made": "The learned potential PET-OMat-S 1.0 cooled 4 melts of about 100 atoms (starting temperature 2000 to 2100 K) at 16 to 17 K/ps, with its pressure corrected to DFT's, to 45% of their starting temperature, and then to 300 K in a few ps. VASP, in r²SCAN at one k-point, with collinear spin from a ferromagnetic start, then relaxed each glass's atoms and volume at 0 K. So fast a quench leaves more disorder than a real glass has, and the composition may really crystallise or unmix.", "cell": "Number 3 of 3. One cell's values scatter about the glass's.", "atoms_in_the_cell": {"Co": 51, "Fe": 21, "Nb": 12, "Ta": 17}, "structure": {"method": "A learned potential's quench, relaxed in r²SCAN by VASP.", "cubic_cell_side_angstrom": 10.973, "positions_angstrom": {"Co": [[2.72, 5.34, 1.66], [4.97, 0.19, 10.59], [3.86, 0.86, 6.4], [1.36, 3.25, 0.86], [9.4, 5.13, 4.76], [8.72, 10.47, 8.01], [9.28, 9.74, 3.86], [0.72, 6.54, 4.51], [5.81, 7.93, 2.23], [7.43, 2.28, 2.5], [10.68, 6.35, 6.71], [8.55, 8.56, 9.77], [8.71, 8.07, 7.43], [6.33, 2.64, 10.13], [2.43, 6.12, 6.45], [2.38, 1.24, 8.43], [5.36, 1.99, 1.34], [5.3, 3.52, 3.45], [3.24, 2.65, 4.78], [7.94, 9.83, 5.87], [9.69, 2.6, 3.73], [7.92, 4.61, 9.29], [8.57, 4.49, 2.51], [6.76, 9.26, 3.88], [7.85, 0.65, 4.27], [3.61, 8.39, 7.17], [5.06, 6.69, 7.58], [10.5, 3.83, 9.86], [6.67, 7.65, 5.73], [10.74, 0.54, 4.02], [0.96, 7.16, 2.12], [3.0, 9.87, 5.42], [6.95, 0.2, 9.3], [9.6, 6.95, 2.65], [9.55, 4.05, 7.36], [4.32, 10.61, 8.33], [1.95, 10.04, 7.58], [7.22, 3.18, 7.44], [9.05, 0.51, 2.16], [4.23, 9.16, 0.8], [7.54, 1.03, 0.44], [10.64, 9.02, 8.53], [2.05, 9.42, 1.71], [3.3, 5.82, 8.97], [0.0, 0.34, 8.26], [8.22, 3.54, 0.27], [1.11, 2.5, 3.48], [2.2, 3.41, 9.46], [1.19, 8.2, 6.23], [2.48, 7.62, 0.08], [9.96, 5.3, 0.63]], "Fe": [[4.17, 8.49, 9.45], [3.26, 7.49, 2.43], [5.22, 2.74, 6.2], [3.18, 2.64, 2.37], [6.41, 4.35, 1.35], [10.58, 9.6, 1.92], [3.7, 0.28, 1.69], [5.33, 9.84, 5.75], [6.9, 6.8, 9.12], [0.97, 4.99, 8.11], [4.2, 9.59, 3.3], [10.46, 9.92, 6.22], [4.89, 5.72, 2.69], [4.68, 1.95, 8.63], [9.97, 2.5, 1.2], [2.52, 0.49, 3.76], [3.07, 1.64, 10.79], [8.24, 8.81, 1.9], [6.3, 10.7, 2.02], [0.53, 1.66, 10.16], [0.39, 2.64, 7.92]], "Nb": [[1.3, 5.5, 10.71], [1.83, 10.14, 10.21], [0.48, 4.0, 5.61], [9.65, 10.67, 10.64], [9.72, 6.3, 9.03], [0.16, 4.73, 2.73], [4.84, 6.61, 0.12], [6.39, 9.0, 7.91], [6.54, 9.11, 10.84], [7.79, 6.43, 0.6], [6.65, 0.86, 6.84], [0.99, 0.78, 1.59]], "Ta": [[1.35, 1.1, 5.99], [1.56, 7.56, 8.67], [8.83, 2.02, 9.09], [10.63, 7.95, 0.12], [5.47, 4.51, 8.61], [2.95, 3.59, 7.08], [2.72, 4.97, 4.08], [5.25, 1.04, 4.05], [9.31, 7.68, 5.05], [9.43, 1.53, 6.22], [1.03, 9.15, 3.97], [4.3, 7.52, 4.8], [4.06, 3.95, 0.17], [5.16, 5.06, 5.61], [7.53, 3.33, 4.89], [7.76, 5.73, 6.76], [7.15, 6.22, 3.72]]}}, "density": {"method": "The volume that VASP's r²SCAN gave after the learned potential's quench.", "known_error": "Against 31 measured amorphous metals it was 3% high on average, and its root-mean-square error in a change was 9%.", "g_per_cm3": 10.5}}